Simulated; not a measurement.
{"material": "amorphous Sb₃₅Se₆₅", "nominal_atomic_percent": {"Sb": 35.0, "Se": 65.0}, "how_its_cells_were_made": "A learned potential (a NEP) made 4 melts of about 100 atoms. Molecular dynamics on the forces of r²SCAN+rVV10, by our DFT code at Γ and a low cutoff, cooled them from 1200 to 300 K at 14 K/ps, under 0.3 GPa. The same functional and build, without spin, then relaxed each glass's atoms and volume at 0 K. The load was chosen to bring six trial glasses near their measured densities when a learned potential cooled them. So fast a quench leaves more disorder than a real glass has, and keeps some of its melt's bonds. The composition may really crystallise or unmix.", "cell": "Number 2 of 4. One cell's values scatter about the glass's.", "atoms_in_the_cell": {"Sb": 34, "Se": 64}, "structure": {"method": "A quench on DFT's forces, last relaxed in r²SCAN+rVV10 by our DFT code.", "cubic_cell_side_angstrom": 14.388, "positions_angstrom": {"Sb": [[1.07, 6.13, 14.0], [9.05, 3.12, 14.29], [6.65, 8.45, 7.68], [12.26, 0.03, 4.36], [2.42, 9.27, 7.28], [7.28, 1.94, 10.65], [3.17, 8.89, 3.15], [4.58, 9.28, 10.9], [0.15, 11.75, 4.43], [10.97, 10.83, 3.61], [6.43, 2.82, 2.9], [3.94, 13.33, 11.09], [14.21, 11.41, 11.35], [1.19, 3.76, 7.59], [13.12, 8.8, 14.05], [8.9, 10.45, 10.18], [4.4, 1.57, 7.64], [8.84, 13.88, 6.31], [2.31, 2.88, 12.48], [9.97, 6.91, 7.65], [5.9, 5.89, 0.4], [10.37, 6.58, 12.1], [2.81, 4.34, 4.12], [0.46, 2.59, 1.65], [13.72, 7.02, 9.75], [1.33, 13.9, 8.21], [10.48, 14.35, 9.33], [9.94, 10.87, 13.77], [8.93, 14.05, 1.87], [8.47, 5.68, 4.14], [12.71, 0.08, 12.63], [2.91, 13.79, 0.97], [5.69, 13.5, 4.21], [12.0, 5.28, 1.83]], "Se": [[0.56, 11.27, 6.94], [0.44, 14.36, 1.46], [13.29, 9.61, 3.75], [11.79, 8.9, 11.84], [10.92, 9.08, 1.06], [6.65, 1.02, 5.71], [0.72, 2.89, 4.49], [8.27, 7.49, 9.57], [8.7, 8.19, 3.97], [11.72, 5.39, 10.15], [9.52, 9.2, 6.35], [8.25, 11.66, 1.18], [2.59, 8.24, 14.28], [12.06, 5.25, 13.62], [11.73, 12.91, 2.16], [10.06, 1.32, 4.88], [0.12, 6.01, 2.08], [0.64, 13.88, 11.55], [4.47, 10.59, 6.27], [7.98, 9.3, 12.94], [3.49, 4.58, 6.64], [2.25, 1.86, 9.31], [6.79, 10.81, 8.77], [2.42, 11.37, 3.24], [4.89, 11.2, 14.04], [5.9, 5.4, 3.62], [1.89, 7.88, 5.11], [12.59, 2.68, 8.16], [13.34, 7.61, 7.21], [5.94, 3.89, 9.5], [11.82, 12.36, 11.1], [8.02, 5.44, 6.7], [11.61, 1.68, 10.95], [10.73, 10.21, 8.4], [8.66, 13.18, 10.74], [6.26, 0.07, 1.83], [13.34, 0.52, 7.42], [4.44, 7.57, 8.94], [5.35, 9.29, 4.5], [14.25, 2.69, 13.21], [6.36, 3.2, 0.2], [12.05, 4.09, 6.29], [8.85, 3.93, 11.91], [13.81, 5.65, 5.93], [2.94, 14.28, 6.23], [13.79, 11.29, 13.96], [8.45, 6.38, 0.73], [7.41, 8.52, 0.78], [4.71, 4.68, 11.33], [6.06, 12.44, 12.34], [8.84, 2.03, 8.61], [3.83, 1.02, 13.46], [3.17, 11.16, 9.66], [2.99, 4.46, 0.11], [12.25, 2.66, 1.96], [3.97, 2.14, 3.29], [2.64, 11.75, 13.7], [5.96, 6.5, 12.19], [9.13, 0.58, 13.78], [1.34, 5.44, 9.61], [11.48, 12.39, 5.82], [2.2, 8.63, 11.96], [7.9, 12.17, 4.57], [5.66, 14.24, 9.25]]}}, "density": {"method": "The volume that r²SCAN+rVV10 gave in our DFT code, after its own quench.", "known_error": "It wasn't checked against measurements of glasses with Sb or Te.", "g_per_cm3": 5.13}, "thermal_conductivity": {"method": "Calculated by the harmonic theory of Allen and Feldman, in r²SCAN+rVV10 without spin, by our plane-wave PAW DFT code. That relaxed the cell's atoms again at its volume, to 0.003 eV/Å, and found its force constants by perturbation theory, at 300 eV and Γ. They were interpolated to 4×4×4 wavevectors, with the long-ranged forces of the Born charges. A mode's diffusivity sums its couplings to the others by the heat flux, and we gave that sum's delta function a Gaussian's standard deviation of 0.33 meV, which is four spacings of the lower half of the modes. The modes have Bose–Einstein statistics, and the structure is frozen at every temperature. Anharmonicity, the long free paths of sound waves, any electrons' heat and a film's interfaces are left out.", "known_error": "It usually reads low, and it failed its check on changes. For about 35 chalcogenide glasses and films at room temperature, it gave a median of about 0.75 of the measured value, and 0.6 to 1.15 for eight in ten. Most bulk selenides read about 0.7, as did Ge₂Sb₂Te₅, the best-measured film, while one laboratory's films and two Te-rich glasses mostly read high. It followed the changes among bulk Ge–Ga–Se glasses, but among like tellurides it did worse than assuming none. Other temperatures are unchecked, and many such glasses soften or crystallise below 600 K. Those checks were on cells that learned potentials had cooled, and none has tested cells that DFT cooled.", "at_300_k_w_per_m_k": 0.16, "along_x_y_and_z_at_300_k_w_per_m_k": [0.168, 0.162, 0.15], "by_temperature_w_per_m_k": {"100 K": 0.143, "150 K": 0.152, "200 K": 0.156, "250 K": 0.159, "300 K": 0.16, "400 K": 0.161, "500 K": 0.161, "600 K": 0.162}}, "dielectric_response": {"method": "Perturbation theory in r²SCAN+rVV10 by our DFT code, on one shifted k-point, with the ions' part from the harmonic modes at Γ. One soft mode can dominate that part in a cell.", "known_error": "These weren't checked against measurements, and defect levels in a quenched cell's gap can inflate them. In 99 chalcogenide cells the electronic constant was a median 6% above that of a method in VASP, and the static one 9%. In this cell, the program warned that the k-points may be too few for this response.", "electronic_dielectric_constant": 10.5, "static_dielectric_constant": 27.7, "mean_born_charges_e": {"Sb": 3.13, "Se": -1.66}}, "run_times": ["r²SCAN+rVV10 relaxation, perturbation theory with a field and Allen–Feldman sums in our DFT code (98 atoms): 1,389 s on 16 vCPUs (Intel Xeon)."]}